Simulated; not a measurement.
{"formula": "MgCo6P4", "space_group": "P-6m2", "property": "magnetic ground state among collinear orders", "method": {"name": "r²SCAN", "program": "dft", "known_error": "On metals of V to Ni other than oxides and halides in our tests, it told rightly whether a magnet has a net moment or is an antiferromagnet in 82 of 96, made strong magnets' net moments 14% too large on average, and gave moments to 13 of 22 that have no magnetic order."}, "notes": ["The moments are spins alone, and a site's is that within a sphere whose radius is about 0.4 of its atom's shortest bond.", "A label such as Co1 counts that element's sites, in the structure's order.", "The polarisation is averaged over about 0.1 eV.", "Moments that are too large can reverse the polarisation's sign, as they do in iron.", "In our tests r²SCAN made most magnetic metals' net moments too large, a few by over half. A weak moment can be several times too large, and even a large one may not be real."], "caution": "Some of these results are doubtful; see the notes after them.", "structure": {"cell": {"a": 6.501, "c": 3.355}, "sites": [["Mg", "1a", 0, 0, 0], ["Co", "3j", 0.5353, 0.4647, 0], ["Co", "3k", 0.1995, 0.8005, 0.5], ["P", "1c", "1/3", "2/3", 0], ["P", "3k", 0.8148, 0.1852, 0.5]], "relaxed_in": "r²SCAN", "starting_structure": "a measured one from the Crystallography Open Database"}, "values": {"magnetic_order": "ferromagnetic", "kind_of_order_is_decided_in_this_method": false, "net_moment_μB_per_formula_unit": 1.99, "magnetisation_T": 0.19, "site_moments_μB": {"Co1": 0.49, "Co2": 0.27}, "spin_polarisation_at_fermi_level_percent": 27, "list_of_orders": [{"order": "parallel spins", "energy_meV_per_magnetic_atom": 0}, {"order": "spins opposed in none of the Co1–Co2 pairs at 2.61 Å, none of the Co1–Co1 pairs at 3.35 Å and 2/3 at 3.94 Å (0.2 to 0.6 μB on only 2/3 of the Co)", "energy_meV_per_magnetic_atom": 3.5}, {"order": "spins opposed in half of the Co1–Co2 pairs at 2.61 Å, all of the Co1–Co1 pairs at 3.35 Å and none at 3.94 Å", "energy_meV_per_magnetic_atom": 5.8}]}, "ground_state": {"method": "r²SCAN", "program": "dft", "energy_above_hull_meV_per_atom": 0}, "notes_on_the_results": {"notes": ["By their coarse meshes of k-points, the list's energies can be several meV off.", "The magnetic order is undecided, since the lowest states are too close to rank with confidence. One of them has opposed spins and no net moment, and the values are for another. DFT often gives a metal weak moments that the real one lacks, so this one's may not be real.", "This is the lowest state found from 16 collinear starts. The list's distances and energies, per Co, are from rougher runs with fewer k-points, on the structure relaxed from parallel spins. With the two compared states relaxed and with the full k-points, the best other state lies 3.4 meV per Co higher. The list leaves out further states, from +5.8 up."]}}